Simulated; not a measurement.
{"formula": "C19H15N3O2", "space_group": "P-1", "property": "refractive index and optical absorption", "method": {"name": "r²SCAN+rVV10 by independent particles, moved to HSE06's gap, without excitons, local fields, phonons or spin–orbit coupling", "program": "dft", "known_error": "In our tests on three crystals of molecules or rare-gas atoms the refractive index was 6 to 9% too high, partly because their relaxed cells are denser than the measured ones."}, "notes": ["Local fields, which are strong in a molecule or a molecular ion, would lower the index most along its bonds, and can halve the birefringence, though they hardly changed a carbonate's.", "The onsets rest on HSE06's gap, which is too narrow in such crystals, and leave out excitons, which lower a real edge and so take back much of that error, or reverse it. In our two tests, that gap lay 0.3 and 0.4 eV above the measured edge of absorption.", "Coordinates of k are in the reciprocal axes of the conventional cell.", "The remaining notes are on the crystal's structure and ground state.", "In a crystal of molecules, the gap in r²SCAN+rVV10 was typically 35 to 45% narrower than by G₀W₀ in our tests."], "caution": "Some of these results are doubtful; see the notes after them.", "structure": {"cell": {"a": 8.166, "b": 9.452, "c": 11.195, "alpha": 65.54, "beta": 70.61, "gamma": 88.51}, "sites": [["C", "2i", 0.0313, 0.2239, 0.0139], ["C", "2i", 0.1218, 0.4039, 0.2285], ["C", "2i", 0.1794, 0.8713, 0.369], ["C", "2i", 0.1847, 0.74, 0.3459], ["C", "2i", 0.2258, 1.0088, 0.5013], ["C", "2i", 0.2302, 0.875, 0.4777], ["C", "2i", 0.2439, 0.6058, 0.4299], ["C", "2i", 0.2711, 0.1509, 0.6302], ["C", "2i", 0.278, 0.0144, 0.6059], ["C", "2i", 0.2884, 0.7381, 0.5642], ["C", "2i", 0.2949, 0.6049, 0.5349], ["C", "2i", 0.3224, 0.1553, 0.7331], ["C", "2i", 0.3185, 0.3524, 0.9318], ["C", "2i", 0.3398, 0.8798, 0.6918], ["C", "2i", 0.3409, 0.7431, 0.6702], ["C", "2i", 0.3824, 0.023, 0.8182], ["C", "2i", 0.3906, 0.8892, 0.7984], ["C", "2i", 0.3919, 0.6004, 0.7647], ["C", "2i", 0.4117, 0.5283, 0.1453], ["H", "2i", 0.0335, 0.6882, 0.9548], ["H", "2i", 0.0084, 0.4357, 0.1974], ["H", "2i", 0.0345, 0.8931, 0.911], ["H", "2i", 0.0332, 0.2476, 0.9095], ["H", "2i", 0.0902, 0.3839, 0.3374], ["H", "2i", 0.1382, 0.9763, 0.3037], ["H", "2i", 0.1668, 0.2996, 0.216], ["H", "2i", 0.1471, 0.7385, 0.2621], ["H", "2i", 0.1831, 0.1122, 0.4355], ["H", "2i", 0.2247, 0.2514, 0.5643], ["H", "2i", 0.2511, 0.5027, 0.4098], ["H", "2i", 0.3184, 0.261, 0.7489], ["H", "2i", 0.3427, 0.5018, 0.5956], ["H", "2i", 0.4224, 0.0279, 0.8998], ["H", "2i", 0.4369, 0.7904, 0.8654], ["O", "2i", 0.2064, 0.223, 0.0165], ["O", "2i", 0.2537, 0.5377, 0.1362], ["N", "2i", 0.267, 0.4772, 0.8468], ["N", "2i", 0.4441, 0.396, 0.2368], ["N", "2i", 0.4764, 0.3421, 0.9415]], "relaxed_in": "r²SCAN+rVV10", "starting_structure": "a measured one from the Crystallography Open Database"}, "values": {"refractive_index_at_long_wavelengths": 1.9, "electronic_permittivity": 3.6, "refractive_index_at_589_nm": 2.03, "refractive_index_at_589_nm_by_polarisation": {"at 44° from a": 1.66, "at 51° from b": 2.13, "at 32° from c": 2.26}, "birefringence_at_long_wavelengths": 0.47, "birefringence_at_589_nm": 0.601, "abbe_number": null, "onset_of_direct_absorption_at_1_per_μm_eV": 2.69, "onset_above_band_gap_eV": 0.06, "onset_of_direct_absorption_at_10_per_μm_eV": 2.71, "direct_absorption_at_589_nm_per_μm": 0, "efficiency_of_an_ideal_solar_cell_0.5_μm_thick_by_direct_absorption_percent": 6.9}, "ground_state": {"method": "r²SCAN+rVV10", "program": "dft", "energy_above_hull_meV_per_atom": 212, "magnetic_order": "none"}, "notes_on_the_results": {"notes": ["Every transition is moved up by 0.57 eV, which makes the least direct gap 2.69 eV, as in HSE06. The band gap in HSE06 is 2.63 eV, and without phonons nothing is absorbed between the two.", "The transition across r²SCAN+rVV10's least direct gap, at the zone-boundary point k = (0, 0.5, 0.5), is weak: its Kane energy 2|p|²/m is 0.37 eV, as a mean over polarisations. The first transition at that point whose mean Kane energy is 1 eV or more lies 1.28 eV higher. But absorption is strong just above that gap, so the transition across the least direct gap doesn't describe the edge.", "Some polarisation reaches 1 per μm at 2.69 eV, but from 3.66 to 3.91 eV none does, and only at 4.15 eV do they all. The first polarisation lies at 50° from b and the last at 43° from a, 19° apart. In between, the strongest absorption falls back to 0.00 per μm, at 3.28 eV.", "Up to 10 eV, the mean ε₂, smoothed by 0.1 eV, has 6 peaks, of which the lowest in energy and the most prominent are 1.5 at 3.1 eV, 9.1 at 4.2 eV, 3.2 at 5.7 eV and 3.0 at 6.4 eV.", "The mean index rises by 0.2222 from 656 to 486 nm, for an Abbe number of 4.7, which doesn't count, since the crystal absorbs at or near those wavelengths.", "Sunlight (AM1.5G) offers 4.7 mA/cm² above the band gap of 2.63 eV, of which a film 500 nm thick on a mirror, with no reflection at its front, absorbs 3.2 by direct transitions. With only the radiative loss of a perfect absorber with that gap, a film's efficiency would be 6.9%.", "A weaker band lies below the main absorption, and the onset at 1 per μm may be either's.", "The remaining notes are on the crystal's structure and ground state.", "Its volume ends 7% smaller than in the measured structure from which it began. The calculation leaves out thermal and zero-point expansion."]}, "run_times": {"this_property": ["HSE06 single point with band energies (78 atoms, 12 k-points, bands at 4 k-points): 57 s on 32 vCPUs (Intel Xeon).", "r²SCAN+rVV10 single point with independent-particle optics (78 atoms, 36 k-points, 300 bands, k·p interpolation between the k-points): 2.2 min on 16 vCPUs (Intel Xeon).", "r²SCAN+rVV10 single point with independent-particle optics (78 atoms, 36 k-points, 1 k-point for the optics, 100 empty bands): 63 s on 16 vCPUs (Intel Xeon).", "Together these used 83 vCPU-minutes."]}}